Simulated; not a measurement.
{"formula": "V2Ni3Pt4", "space_group": "C2/m", "property": "magnetic ground state among collinear orders", "method": {"name": "r²SCAN", "program": "dft", "known_error": "On metals of V to Ni other than oxides and halides in our tests, it told rightly whether a magnet has a net moment or is an antiferromagnet in 82 of 96, made strong magnets' net moments 14% too large on average, and gave moments to 13 of 22 that have no magnetic order. Its competing phases and elements may have used any of our builds. Put on one zero, their energies agreed within 0.13 meV per atom in nine of ten, but about one magnetic run in fifty ended in another state."}, "notes": ["The values leave out spin–orbit coupling."], "structure": {"cell": {"a": 8.365, "b": 3.761, "c": 7.862, "beta": 107.6}, "sites": [["V", "4i", 0.3273, 0, 0.7667], ["Ni", "2a", 0, 0, 0], ["Ni", "4i", 0.3314, 0, 0.45], ["Pt", "4i", 0.0104, 0, 0.3335], ["Pt", "4i", 0.3347, 0, 0.1115]], "relaxed_in": "r²SCAN", "starting_structure": "a calculated one from the Alexandria database"}, "values": {"magnetic_order": "none", "kind_of_order_is_decided_in_this_method": true, "net_moment_μB_per_formula_unit": 0.0}, "ground_state": {"method": "r²SCAN", "program": "dft", "energy_above_hull_meV_per_atom": 32}, "notes_on_the_results": {"notes": ["No lower state came from starting with parallel or opposed spins. The first, coarse run had moments, which died in the relaxation."]}}